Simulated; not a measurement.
{"formula": "VCl3", "space_group": "P-1", "property": "magnetocrystalline anisotropy and orbital moments", "method": {"name": "r²SCAN with spin–orbit coupling, in the projected form, by second variation", "program": "dft", "known_error": "Our tests hardly cover such a crystal, and so don't give its error. r²SCAN has no unique form for spins that can tilt. On 60 random magnets with small cells, in the DFT code but with older PAW data and coarser k-meshes, the spin–orbit part in its multicollinear form, which we trust less, differed from the projected form's by a median of 21%, and had the other sign for 6. In the projected form, second variation came within 10% of self-consistent runs for 56 of the 58 of those that had both."}, "notes": ["Spin–orbit coupling is added to the collinear state by second variation. In r²SCAN the spin moments within atomic spheres are V ±1.73 μB. This calculation leaves out the U, so its moments and gap differ from the ground state's. Without spin–orbit coupling, and on a rough k-mesh, the gap is about 0.9 eV.", "The remaining notes are on the crystal's structure and ground state.", "In our tests on five chlorides and bromides, the gap in r²SCAN with a U was up to 1.5 eV too narrow.", "r²SCAN+U+rVV10 can choose the wrong magnetic order, or give one to a crystal that really has none.", "With a U, an order of the d orbitals can distort a crystal far more than it really does."], "caution": "Some of these results are doubtful; see the notes after them.", "structure": {"cell": {"a": 6.045, "b": 6.046, "c": 6.729, "alpha": 64.07, "beta": 63.37, "gamma": 61.17}, "sites": [["V", "2i", 0.1708, 0.171, 0.0005], ["Cl", "2i", 0.0661, 0.4189, 0.2364], ["Cl", "2i", 0.2229, 0.9326, 0.7671], ["Cl", "2i", 0.4251, 0.7763, 0.2366]], "relaxed_in": "r²SCAN+U+rVV10 (U = 1 eV on V)", "starting_structure": "a measured one from the Crystallography Open Database"}, "values": {"anisotropy_constant_MJ_per_m3": 0.016, "anisotropy_energy_meV_per_magnetic_atom": 0.0092, "easy_axis": "[1 −0.11 −0.96]", "hard_axis": "[−0.65 1 −0.53]", "direction_is_clear_of_the_known_error": false, "orbital_moments_μB": {"spins along [1 −0.11 −0.96]": {"V": -0.036}, "spins along [0.65 1 0.28]": {"V": -0.036}}}, "ground_state": {"method": "r²SCAN+U+rVV10", "program": "dft", "energy_above_hull_meV_per_atom": 0, "magnetic_order": "antiferromagnetic"}, "notes_on_the_results": {"notes": ["In the calculated order, spins are parallel out to 3.49 Å, and opposed in all of the V–V pairs at 3.56 Å. The real crystal's pattern can be another.", "These values may be far off, even in sign, since it is an insulator whose V has 2 of one spin's d orbitals, and none of the other's, over 80% full.", "The easiest direction comes out as [1 −0.11 −0.96]. Spins along [0.65 1 0.28] cost 0.0092 meV per magnetic atom more, and along [−0.65 1 −0.53], the hardest, 0.1724. The barrier between the first two is K = 0.0160 MJ/m³. K is less than semilocal functionals usually miss by in an insulator, so which direction is easier isn't settled.", "In meV per magnetic atom, the energy along [0.65 1 0.28] less that along [1 −0.11 −0.96] is made of −0.0044 from spin–orbit coupling in second variation and +0.0137 from the dipolar fields between the atoms (without a sample's shape). Half the change in each element's spin–orbit energy is V +0.0003, Cl −0.0049. That splits what two elements cause together equally between them, and would add up to the first part if second order were exact.", "Orbital moments are means over a site's atoms, projected on orthogonalised (Löwdin) atomic orbitals, in second variation, and positive where parallel to the atom's spin.", "The dipolar part is summed over the spin density of the run without spin–orbit coupling. It leaves out each atom's field on itself, taking an atom to be all the points that lie nearest to it.", "In its projected form, r²SCAN sees the spin density only along the direction that is being tested, so a tilt of the spins away from that direction has no exchange field.", "The finest k-mesh has 480 points, with a smearing of 0.05 eV. The directions are compared by their free energies at that smearing. The PAW data and the cutoff, of 429 eV, are the defaults of the DFT code.", "The anisotropy is for 0 K, and includes the dipolar energy. We haven't tested the orbital moments against measurements. The anisotropy belongs to the distorted crystal, and can be quite different in space group R-3, with which the relaxation began.", "The remaining notes are on the crystal's structure and ground state.", "The crystal's relaxation began in space group R-3 with 8 atoms in the primitive cell, and didn't keep that symmetry."]}, "run_times": {"this_property": ["r²SCAN single point, 2 runs (16 atoms, spin-polarised): 45 s (60 k-points) and 47 s (32 k-points) on 8 vCPUs (Intel Xeon).", "NumPy and SciPy, dipolar sum over the spin density: 9 s on 8 vCPUs (Intel Xeon).", "r²SCAN single point with force-theorem magnetic anisotropy, continued from the converged state (16 atoms, 60 k-points, 480-point k-mesh for the non-self-consistent bands, spin-polarised): 7.6 min on 8 vCPUs (Intel Xeon).", "Together these used 75 vCPU-minutes."]}}